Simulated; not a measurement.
{"formula": "SrLu2O4", "space_group": "Fd-3m", "property": "band gap", "method": {"name": "HSE06, without phonons or spin–orbit coupling, but for the values that name the coupling", "program": "dft"}, "notes": ["The change that spin–orbit coupling makes to the gap is from HSE06 made self-consistent with it."], "caution": "The crystal's structure or ground state is in some doubt; see the notes after the results.", "structure": {"origin_choice": 2, "cell": {"a": 9.608}, "sites": [["Sr", "8a", 0.125, 0.125, 0.125], ["Lu", "16d", 0.5, 0.5, 0.5], ["O", "32e", 0.2677, 0.2677, 0.2677]], "relaxed_in": "r²SCAN", "starting_structure": "a calculated one from the Alexandria database"}, "values": {"band_gap_eV": 4.91, "gap_type": "indirect", "valence_top_at": "X", "conduction_bottom_at": "Γ", "least_direct_gap_eV": 5.18, "least_direct_gap_at": "Γ", "band_gap_with_spin_orbit_eV": 4.89, "least_direct_gap_with_spin_orbit_eV": 5.15}, "ground_state": {"method": "r²SCAN", "program": "dft", "energy_above_hull_meV_per_atom": 39, "band_gap_eV": 3.76, "magnetic_order": "none"}, "notes_on_the_results": {"notes": ["The remaining notes are on the crystal's structure and ground state.", "The crystal lies 39 meV per atom above another structure of this formula, one from the Materials Project in space group Pnma."], "on_the_method": {"known_error": "In our tests on crystals other than halides to which it gave 4 to 6 eV, HSE06 missed 14 measured band gaps by 0.4 eV on average, nearly always too narrow, and 28 edges of absorption by as much, either way."}}, "run_times": {"this_property": ["HSE06 single point with band energies (14 atoms, 3×3×3 k-mesh, bands at 3 k-points): 18 s on 16 vCPUs (AMD EPYC).", "r²SCAN+SOC single point with band energies (14 atoms, 3×3×3 k-mesh, with a search for the band edges over many further k-points): 7 s on 16 vCPUs (AMD EPYC).", "HSE06+SOC single point with band energies (14 atoms, 3×3×3 k-mesh, bands at 1 k-point): 59 s on 32 vCPUs (AMD EPYC).", "Together these used 38 vCPU-minutes."]}}